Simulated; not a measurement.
{"formula": "TbAu3Al7", "space_group": "R-3c", "property": "electric field gradients and quadrupole couplings", "method": {"name": "r²SCAN", "program": "our DFT code", "known_error": "These runs use's own PAW data, which differ from the ground state's."}, "notes": ["The gradients are for atoms at rest. Vzz is the tensor's principal value of largest size. A coupling is the size of eQVzz/h, for the isotope's tabulated quadrupole moment Q (Stone, IAEA, INDC(NDS)-0833, 2021). A site's number counts its element's sites in the structure's order.", "Spin–orbit coupling is left out, which can move the gradients at and beside Au. In our tests it moved some heavy elements' by next to nothing, and Bi's in Bi₂Se₃ by over half.", "In our tests on five metals of lanthanides with 4f in the core, each relaxed in both codes, our DFT code's and VASP's gradients at atoms other than the lanthanide and Pt differed by up to a quarter, and small ones and their asymmetries by more.", "Any hyperfine field from the 4f moments of Tb is left out.", "The remaining notes are on the crystal's structure and ground state.", "Tb is calculated as trivalent, with its 4f electrons held in the core, so their moment and levels are left out. Its PAW file is pslibrary's, regenerated with an added f projector that was set by agreement with VASP.", "The ground state's values with spin–orbit coupling are our DFT code's without it, plus the changes that VASP finds in r²SCAN, since our DFT code can't add it with our PAW files that hold 4f electrons in the core."], "caution": "Some of these results are doubtful; see the notes after them.", "structure": {"cell": {"a": 8.056, "c": 20.961}, "sites": [["Tb", "6b", 0, 0, 0], ["Au", "18e", 0.3248, 0, 0.25], ["Al", "6a", 0, 0, 0.25], ["Al", "36f", 0.0101, 0.205, 0.1371]], "relaxed_in": "r²SCAN", "starting_structure": "a measured one from the Crystallography Open Database"}, "values": {"sites": {"Tb": {"Vzz_1e21_V_per_m2": null}, "Au": {"Vzz_1e21_V_per_m2": -6.1, "asymmetry": 0.86, "Vzz_axis": "at 23° to its shortest bond (to Al)", "isotope": "197Au", "quadrupole_coupling_size_MHz": 80.6, "highest_NQR_line_MHz": 45.0}, "Al1": {"Vzz_1e21_V_per_m2": -0.62, "asymmetry": 0.0, "isotope": "27Al", "quadrupole_coupling_size_MHz": 2.21, "highest_NQR_line_MHz": 0.664}, "Al2": {"Vzz_1e21_V_per_m2": 2.26, "asymmetry": 0.54, "isotope": "27Al", "quadrupole_coupling_size_MHz": 8.0, "highest_NQR_line_MHz": 2.28}}}, "ground_state": {"method": "r²SCAN", "program": "our DFT code", "energy_above_hull_meV_per_atom": 0, "magnetic_order_without_4f_moments": "none"}, "notes_on_the_results": {"notes": ["In 10²¹ V/m², Vzz comes out as +3.23 (asymmetry 0.00) at Tb. That isn't given as a value, since the 4f electrons are frozen as a round shell, which leaves out their own gradient.", "At Au, a coarser mesh of k-points changes the gradient by 8%.", "By Löwdin's projections in our DFT code, Au's d orbitals hold 9.49 electrons, and dxy + dx²−y² − (dxz + dyz)/2 − dz² is 0.00, with z along the axis of Vzz. These counts move charge from anions to cations, so they compare only between sites with like neighbours, and to about 0.03 electron. A positive imbalance makes Vzz more positive, but uneven p orbitals, which aren't counted, often outweigh it.", "The gradient at Au is less sure than the known error says. Those of linear gold(I) were 11 to 38% too small, and those of square-planar gold(III) up to 1.9 mm/s off, most of all where the measured one is near zero.", "At Al1 and Al2, a coarser mesh of k-points may change the gradient by up to a quarter, or by 0.04 × 10²¹ V/m² where it is small.", "Where the asymmetry is near 1, Vzz's sign and axis say little."]}, "run_times": {"this_property": ["Our DFT code, r²SCAN single point with electric field gradients (22 atoms, 8×8×8 k-mesh): 2.8 min on 4 vCPUs (Intel Xeon).", "Our DFT code, r²SCAN single point with electric field gradients on a coarser k-mesh as a check (22 atoms, 6×6×6 k-mesh): 22 s on 4 vCPUs (Intel Xeon).", "Our DFT code, r²SCAN single point (22 atoms, 6×6×6 k-mesh): 14 s on 16 vCPUs (AMD EPYC).", "Together these used 16 vCPU-minutes."]}}